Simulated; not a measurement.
{"formula": "Rb2TeI6", "space_group": "Fm-3m", "property": "relaxed structure and ground state", "method": {"name": "vdW-DF-cx", "program": "VASP 6.6.1", "in_general": "The crystal is relaxed with density functional theory in VASP, a plane-wave PAW code, using vdW-DF-cx, a nonlocal van der Waals functional, with spin. DFT starts from a learned potential's guess (PET-MAD or PET-OMat) where that lies near the starting structure, and from the starting structure too where the guess goes far. A few collinear magnetic orders are tried wherever a moment survives, and the relaxation keeps the starting symmetry unless such an order lowers it. All this is at 0 K, for perfectly ordered crystals, without zero-point energy, spin–orbit coupling or a Hubbard U. VASP gives the energies, forces and stresses, and our own optimiser moves the atoms and the cell, with the stress corrected for the finite cutoff.", "caveats": ["Spin–orbit coupling, which is left out, may narrow this gap. In our tests on 207 iodides, pooled over methods from PBE and r²SCAN to hybrids and G₀W₀, it took 0.2 eV off the gap in the median, and up to 0.5."]}, "structure": {"cell": {"a": 11.552}, "sites": [["Rb", "8c", 0.25, 0.25, 0.25], ["Te", "4a", 0, 0, 0], ["I", "24e", 0.2545, 0, 0]], "relaxed_in": "vdW-DF-cx", "starting_structure": "a calculated one from the Materials Cloud three-dimensional crystals database, as copied in the data set Massive Atomic Diversity", "before_relaxation": {"space_group": "Fm-3m", "cell": {"a": 11.494}, "sites": [["Rb", "8c", 0.25, 0.25, 0.25], ["Te", "4a", 0, 0, 0], ["I", "24e", 0.2546, 0, 0]]}}, "values": {"volume_Å3_per_atom": 42.82, "density_g_per_cm3": 4.57, "formation_energy_eV_per_atom": -0.786, "band_gap_eV": 1.08, "least_direct_gap_eV": 1.48, "magnetic_order": "none"}, "notes_on_the_results": {"notes": ["Relaxed Rb₂TeI₆: space group Fm-3m, 9 atoms in the primitive cell, 42.82 Å³ per atom, 4.57 g/cm³", "Neighbours: Rb has 12 I at 4.08 Å [RbI₁₂ cuboctahedron]. Te has 6 I at 2.94 Å [TeI₆ octahedron]. I has 1 Te at 2.94 Å and 4 Rb at 4.08 Å.", "Formation energy: −0.786 eV per atom, from bcc Rb (space group Im-3m), trigonal Te (space group P3_121) and solid I₂ (space group Cmce).", "Magnetism: no moments survive from a start with parallel spins.", "Band gap (vdW-DF-cx): 1.08 eV, indirect, from Γ to L. The least direct gap is 1.48 eV, at L. Spin–orbit coupling, which is left out, may narrow this gap. In our tests on 207 iodides, pooled over methods from PBE and r²SCAN to hybrids and G₀W₀, it took 0.2 eV off the gap in the median, and up to 0.5."]}, "run_times": {"this_calculation": ["VASP, vdW-DF-cx single point (9 atoms, 16 k-points, spin-polarised, light settings): 2.2 min on 16 vCPUs (AMD EPYC).", "The learned potential PET-OMat, finite-difference Hessian to precondition DFT's relaxation, 2 runs (9 atoms): 10 to 11 s each on 4 vCPUs (AMD EPYC).", "VASP, vdW-DF-cx relaxation, 2 runs (9 atoms): 2.1 min (16 k-points, 4 steps) and 2.8 min (4×4×4 k-mesh, 3 steps) on 16 vCPUs (AMD EPYC).", "VASP, vdW-DF-cx single point with band energies (9 atoms, 3×3×3 k-mesh, bands at 35 k-points): 73 s on 16 vCPUs (AMD EPYC).", "Together these used 2.3 vCPU-hours."]}}